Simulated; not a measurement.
{"formula": "C2H3AgN3O4Re", "space_group": "P-1", "property": "refractive index and optical absorption", "method": {"name": "r²SCAN+rVV10 by independent particles, moved to HSE06's gap, without excitons, local fields, phonons or spin–orbit coupling", "program": "dft", "known_error": "In our tests on 54 crystals with direct gaps over 1.2 eV, it missed the refractive index measured below the gap by 3% on average, while Abbe numbers were about a quarter too high, and absorption near the edge was often only half the measured."}, "notes": ["Local fields would lower the index and the absorption most for light polarised perpendicular to its layers. In our tests on four layered semiconductors, that index less the one within the layers was 0.2 to 0.6 too high, so a large birefringence may be half the real one, and a small one many times too small or of the wrong sign. If p, d or f levels of Re form a band edge, spin–orbit coupling mixes them, which can brighten a weak or forbidden transition, though not one that parity forbids, and can shrink the spread between polarisations.", "The onsets share the error of HSE06's gap. In our tests on 35 oxides of early transition metals to which it gave over 4 eV, HSE06's gap was always wider than the measured one, mostly an edge of absorption, by 1.0 eV on average.", "Coordinates of k are in the reciprocal axes of the conventional cell.", "The remaining notes are on the crystal's structure and ground state.", "r²SCAN+rVV10 puts Cu's and Ag's filled d levels too high, so such a compound's gap is typically 0.6 to 1.1 eV too narrow, and can close."], "values": {"refractive_index_at_long_wavelengths": 1.9, "electronic_permittivity": 3.62, "refractive_index_at_589_nm": 1.94, "refractive_index_at_589_nm_by_polarisation": {"nearly perpendicular to the bc plane": 1.87, "at 22° from b": 1.97, "at 22° from c": 1.99}, "birefringence_at_long_wavelengths": 0.118, "birefringence_at_589_nm": 0.118, "abbe_number": 29, "onset_of_direct_absorption_at_1_per_μm_eV": 4.09, "onset_above_band_gap_eV": 0.07, "onset_of_direct_absorption_at_10_per_μm_eV": 5.43, "direct_absorption_at_589_nm_per_μm": 0, "efficiency_of_an_ideal_solar_cell_0.5_μm_thick_by_direct_absorption_percent": 0.0}, "structure": {"cell": {"a": 6.206, "b": 7.517, "c": 14.206, "alpha": 89.05, "beta": 81.73, "gamma": 89.19}, "sites": [["Ag", "2i", 0.2144, 0.1992, 0.2274], ["Ag", "2i", 0.2186, 0.6969, 0.2447], ["Re", "2i", 0.2576, 0.4838, 0.8095], ["Re", "2i", 0.3123, 1, 0.6676], ["C", "2i", 0.209, 0.2683, 0.4456], ["C", "2i", 0.2381, 0.7865, 0.0273], ["C", "2i", 0.2494, 0.0728, 0.0183], ["C", "2i", 0.2547, 0.5525, 0.448], ["O", "2i", 0.0163, 0.5678, 0.8711], ["O", "2i", 0.1061, 0.1514, 0.6531], ["O", "2i", 0.2523, 0.8783, 0.7736], ["O", "2i", 0.2694, 0.5164, 0.6881], ["O", "2i", 0.2672, 0.2572, 0.8324], ["O", "2i", 0.3314, 0.858, 0.5732], ["O", "2i", 0.4399, 0.8948, 0.3388], ["O", "2i", 0.4772, 0.5774, 0.8528], ["N", "2i", 0.2039, 0.3306, 0.3591], ["N", "2i", 0.2321, 0.8452, 0.1141], ["N", "2i", 0.2321, 0.5111, 0.3607], ["N", "2i", 0.239, 0.0273, 0.1084], ["N", "2i", 0.2407, 0.4039, 0.503], ["N", "2i", 0.2494, 0.9255, 0.9654], ["H", "2i", 0.1933, 0.1303, 0.467], ["H", "2i", 0.2333, 0.6486, 0.0086], ["H", "2i", 0.2557, 0.919, 0.8922], ["H", "2i", 0.2433, 0.4013, 0.5751], ["H", "2i", 0.2562, 0.2065, 0.9898], ["H", "2i", 0.2797, 0.6841, 0.4734]], "relaxed_in": "r²SCAN+rVV10", "starting_structure": "a measured one from the Crystallography Open Database"}, "ground_state": {"method": "r²SCAN+rVV10", "program": "dft", "energy_above_hull_meV_per_atom": 184, "magnetic_order": "none"}, "notes_on_the_results": {"notes": ["Every transition is moved up by 1.10 eV, which makes the least direct gap 4.08 eV, as in HSE06. The band gap in HSE06 is 4.02 eV, and without phonons nothing is absorbed between the two.", "The transition across r²SCAN+rVV10's least direct gap, at the zone-boundary point k = (0.5, 0, 0.5), is weak: its Kane energy 2|p|²/m is 0.02 eV, as a mean over polarisations. That is summed over the 2 transitions within about 0.03 eV of the lowest. The first transition at that point whose mean Kane energy is 1 eV or more lies 1.68 eV higher.", "Some polarisation reaches 1 per μm at 4.08 eV, and at 4.24 eV all of them do, a spread of 0.16 eV. The first polarisation lies at 32° from b and the last nearly perpendicular to the ab plane, 84° apart.", "Up to 11 eV, the mean ε₂, smoothed by 0.1 eV, has peaks of 0.71 at 4.3 eV, 5.7 at 6.4 eV and 3.8 at 9.2 eV.", "The mean indices, the absorption, its onsets and the efficiency are from n and k averaged over the three principal polarisations, whose permittivities are the eigenvalues of the complex tensor. The electronic permittivity is the mean of those eigenvalues in the static limit, and so needn't be the mean index squared."]}, "run_times": {"this_property": ["HSE06 single point with band energies (56 atoms, 18 k-points, bands at 6 k-points): 49 s on 32 vCPUs (AMD EPYC).", "r²SCAN+rVV10 single point with independent-particle optics (56 atoms, 30 k-points, 337 bands, k·p interpolation between the k-points): 59 s on 16 vCPUs (AMD EPYC).", "r²SCAN+rVV10 single point with independent-particle optics (56 atoms, 30 k-points, 1 k-point for the optics, 102 empty bands): 53 s on 16 vCPUs (AMD EPYC).", "Together these used 56 vCPU-minutes."]}}